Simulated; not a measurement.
{"formula": "Ta2MoO6", "space_group": "P4_2/mnm", "property": "effective masses", "method": {"name": "r²SCAN+U without spin–orbit coupling or phonons, as the bare bands' conductivity masses, averaged over each edge's carriers at 300 K", "program": "The DFT code and BoltzTraP2 26.3.1", "known_error": "We have no test on magnets, whose masses depend strongly on the functional and the U."}, "notes": ["A carrier's mass is the harmonic mean over directions.", "The distance to the next band is the least at one k-point, among the states within 0.1 eV of the edge.", "Spin–orbit coupling on its heavy atoms can change the masses markedly.", "The moments are held in their order, which a real crystal may have lost at 300 K. Another order, even of nearly the same energy, can halve or double a heavy mass.", "These masses can depend strongly on the U, and with the same U two codes differed by a quarter in one of our tests. Real carriers in such a crystal may hop as small polarons, which are left out.", "Coordinates of k are in the reciprocal axes of the conventional cell.", "The remaining notes are on the crystal's structure and ground state.", "The gap in r²SCAN+U may be too narrow, but a U on Mo or W can also open a gap in a crystal that is really a metal.", "r²SCAN+U can choose the wrong magnetic order, or give one to a crystal that really has none."], "caution": "The crystal's structure or ground state is in some doubt; see the notes after the results.", "values": {"electron_mass_mₑ": 1.1, "electron_masses_by_direction_mₑ": {"in the ab plane": 1.2, "along c": 1.0}, "electron_density_of_states_mass_mₑ": 1.7, "effective_density_of_conduction_states_at_300_K_per_cm3": 5.7e+19, "conduction_bottom_at": "near k = (0.18, 0.18, 0)", "distance_to_the_next_conduction_band_of_its_spin_eV": 0.66, "hole_mass_mₑ": 1.7, "hole_masses_by_direction_mₑ": {"in the ab plane": 1.2, "along c": 9.2}, "hole_density_of_states_mass_mₑ": 7.1, "effective_density_of_valence_states_at_300_K_per_cm3": 4.7e+20, "valence_top_at": "near k = (0.25, 0.25, 0.5)", "distance_to_the_next_valence_band_of_its_spin_eV": 0.94}, "structure": {"cell": {"a": 4.923, "c": 8.869}, "sites": [["Ta", "4e", 0, 0, 0.3238], ["Mo", "2a", 0, 0, 0], ["O", "4f", 0.3149, 0.3149, 0], ["O", "8j", 0.2848, 0.2848, 0.3221]], "relaxed_in": "r²SCAN+U (U = 2.7 eV on Mo)", "starting_structure": "a guess, made by putting other elements into another crystal's structure, and relaxing or resizing it with learned potentials"}, "ground_state": {"method": "r²SCAN+U", "program": "dft", "energy_above_hull_meV_per_atom": 80, "magnetic_order": "antiferromagnetic"}, "notes_on_the_results": {"notes": ["The valence band comes within 0.02 eV of its top at a point near k = (0.25, 0.25, 0.5) too.", "The remaining notes are on the crystal's structure and ground state.", "The lowest calculated mixture of competing phases rests on the fitted energy of Mo, with which that metal's compounds are usually off by 0.1 eV for each of its atoms, and seldom by over 0.3. Alloys and other metal-rich compounds of Mo are left out in r²SCAN+U, and one of them might lower the mixture."]}, "run_times": {"this_property": ["r²SCAN+U single point with band energies, 6 runs (18 atoms, 192 k-points, spin-polarised): from 10 s (bands at 1 k-point) to 45 s (bands at 320 k-points) on 16 vCPUs (AMD EPYC), summing to 2.5 min.", "BoltzTraP2, band interpolation and Boltzmann transport (18 atoms, 6 bands, 554 irreducible k-points): 5 s on 4 vCPUs (AMD EPYC).", "Together these used 40 vCPU-minutes."]}}